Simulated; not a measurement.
{"formula": "Hf3AuC2", "space_group": "P6_3/mmc", "property": "Mössbauer parameters", "of": {"nucleus": "197Au"}, "method": {"name": "r²SCAN", "program": "dft", "known_error": "Those of linear gold(I) were 11 to 38% too small, and those of square-planar gold(III) up to 1.9 mm/s off, most of all where the measured one is near zero."}, "notes": ["Spin–orbit coupling is left out, which can move the gradients at and beside Hf and Au. In our tests it moved some heavy elements' by next to nothing, and Bi's in Bi₂Se₃ by over half.", "The line was fitted to shifts from −1.47 to +2.45 mm/s, so one outside that range may be further off."], "values": {"sites": {"Au": {"isomer_shift_mm_per_s": null, "quadrupole_splitting_mm_per_s": -4.73, "Vzz_1e21_V_per_m2": -44.6, "asymmetry": 0, "Vzz_axis": "along c"}}}, "structure": {"cell": {"a": 3.291, "c": 19.315}, "sites": [["Hf", "2a", 0, 0, 0], ["Hf", "4f", "1/3", "2/3", 0.1342], ["Au", "2b", 0, 0, 0.25], ["C", "4f", "1/3", "2/3", 0.5715]], "relaxed_in": "r²SCAN", "starting_structure": "a calculated one, made by putting other elements into a structure from the Materials Project or the Crystallography Open Database and relaxing it with the learned potential PET-OMat"}, "ground_state": {"method": "r²SCAN", "program": "dft", "energy_above_hull_meV_per_atom": 16, "magnetic_order": "none"}, "notes_on_the_results": {"notes": ["The parameters are for atoms at rest. Velocities are for the γ ray of 77.3 keV. The splitting has the sign of eQVzz, for the ground level's tabulated quadrupole moment Q of +547 mb (Stone, IAEA, INDC(NDS)-0833, 2021).", "At Au the isomer shift comes out as +5.85 mm/s.", "By Löwdin's projections in the DFT code, Au's d orbitals hold 9.56 electrons, and dxy + dx²−y² − (dxz + dyz)/2 − dz² is +0.09, with z along the axis of Vzz. These counts move charge from anions to cations, so they compare only between sites with like neighbours, and to about 0.03 electron. A positive imbalance makes Vzz more positive, but uneven p orbitals, which aren't counted, often outweigh it.", "The isomer shift is against a source in Pt, from the density at the nucleus by a straight line that is fitted to the measured shifts of 12 sites. It misses those by nearly a fifth of their range, so the shift isn't given as a value."]}, "run_times": {"this_property": ["r²SCAN single point with electric field gradients (12 atoms, 1,444 k-points): 96 s on 4 vCPUs (Intel Xeon).", "r²SCAN single point with electric field gradients on a coarser k-mesh as a check (12 atoms, 675 k-points): 35 s on 4 vCPUs (Intel Xeon).", "r²SCAN single point (12 atoms, 675 k-points): 42 s on 4 vCPUs (AMD EPYC).", "Together these used 12 vCPU-minutes."]}}